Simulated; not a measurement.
{"formula": "Sr4SbTe2Br", "space_group": "I4/mmm", "property": "band gap", "method": {"name": "HSE06, without phonons or spin–orbit coupling, but for the values that name the coupling", "program": "dft", "known_error": "In our tests on 150 semiconductors to which it gave 1 to 4 eV, HSE06 missed the measured gap by 0.3 eV on average, and was up to about 1 eV too narrow in ionic ones."}, "notes": ["The change that spin–orbit coupling makes to the gap is from HSE06 made self-consistent with it.", "In our tests on 16 gaps under 4 eV, HSE06 with the coupling was 0.2 eV narrower than measured on average, and it can be 1 eV narrower in an ionic crystal.", "Coordinates of k are in the reciprocal axes of the conventional cell."], "structure": {"cell": {"a": 6.599, "c": 13.363}, "sites": [["Sr", "4c", 0, 0.5, 0], ["Sr", "4e", 0, 0, 0.2402], ["Sb", "2a", 0, 0, 0], ["Te", "4d", 0, 0.5, 0.25], ["Br", "2b", 0, 0, 0.5]], "relaxed_in": "r²SCAN+rVV10", "starting_structure": "a calculated one from the Alexandria database"}, "values": {"band_gap_eV": 1.71, "gap_type": "indirect, but nearly direct", "valence_top_at": "zone-boundary point k = (0, 0, 1)", "conduction_bottom_at": "Γ", "least_direct_gap_eV": 1.72, "least_direct_gap_at": "zone-boundary point k = (0, 0, 1)", "band_gap_with_spin_orbit_eV": 1.56, "least_direct_gap_with_spin_orbit_eV": 1.58}, "ground_state": {"method": "r²SCAN+rVV10", "program": "dft", "energy_above_hull_meV_per_atom": 10, "band_gap_eV": 1.37, "band_gap_with_spin_orbit_eV": 1.24, "magnetic_order": "none"}, "run_times": {"this_property": ["HSE06 single point with band energies (8 atoms, 75 k-points, bands at 2 k-points): 13 s on 16 vCPUs (Intel Xeon).", "HSE06 single point (8 atoms, 16 k-points): 6 s on 16 vCPUs (Intel Xeon).", "HSE06+SOC single point (8 atoms, 16 k-points): 28 s on 16 vCPUs (Intel Xeon).", "Together these used 13 vCPU-minutes."]}}